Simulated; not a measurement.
{"formula": "Sr3MgTa2O9", "space_group": "P-3m1", "property": "surface energy and band edges", "of": {"face": "(0 1 -1 2)", "termination": "half a plane of O, with SrTaO at 0.50 Å beneath it as cut"}, "method": {"name": "r²SCAN on a slab, with HSE06 for the band edges that are marked so", "program": "dft", "known_error": "In our tests on ten faces, ionisation energies were on average 0.4 eV off in HSE06 and 0.8 in r²SCAN, and up to 1.1 and 1.7 too low (MgO), and seven faces' affinities 0.3 and 0.4 eV off on average, and up to 0.9 and 1.2; the surface energy is untested."}, "notes": ["The cut leaves half of one plane on each side, and a face that ends in a whole plane can have very different values.", "The cut breaks 26.5 Sr–O (2.82 to 2.86 Å), 5.9 Ta–O (2.05 Å) and 2.9 Mg–O (2.04 Å) bonds per nm², for the two new faces together.", "The slab is bare and stoichiometric. A learned potential (PET-OMat) chose its cut and starting positions, from which r²SCAN relaxed it, with its middle held. A reconstruction may have been missed.", "The values leave out spin–orbit coupling.", "The remaining notes are on the crystal's structure and ground state.", "A real form can lie above another if it is made at high pressure or temperature. DFT can also misrank two forms, as r²SCAN puts rutile above anatase, and hcp Co above bcc.", "In a wide-gap oxide of Ti, V, Nb, Ta, Mo or W, the gap in r²SCAN is typically 0 to 15% below the measured edge of absorption, by our tests."], "caution": "Some of these results are doubtful; see the notes after them.", "values": {"surface_energy_J_per_m2": 1.12, "ionisation_energy_eV": 5.92, "electron_affinity_eV": 2.04, "ionisation_energy_hse06_eV": 6.62, "electron_affinity_hse06_eV": 1.75, "gap_at_face_eV": 3.87, "tensile_surface_stress_averaged_over_directions_N_per_m": 1.1, "outer_atoms_move_out_from_slab_middle_A": {"O": 0.27}}, "structure": {"cell": {"a": 5.656, "c": 6.954}, "sites": [["Sr", "1a", 0, 0, 0], ["Sr", "2d", "1/3", "2/3", 0.3376], ["Mg", "1b", 0, 0, 0.5], ["Ta", "2d", "1/3", "2/3", 0.8209], ["O", "3e", 0.5, 0, 0], ["O", "6i", 0.1692, 0.8308, 0.672]], "relaxed_in": "r²SCAN", "starting_structure": "a calculated one from the Materials Project", "slab": {"atoms": 90, "thickness_A": 17.0, "surface_cell": {"a": 5.66, "b": 12.01, "gamma": 90.0}}}, "ground_state": {"method": "r²SCAN", "program": "dft", "energy_above_hull_meV_per_atom": 10, "magnetic_order": "none"}, "notes_on_the_results": {"notes": ["Relaxing moves O atoms by up to 1.2 Å, so the values are of a face that has rearranged, and may no longer end as it was cut.", "Relaxed in a learned potential, the crystal itself gains a little by distorting, which may have lowered this surface energy by up to 0.05 J/m².", "The remaining notes are on the crystal's structure and ground state.", "The crystal lies 10 meV per atom above another structure of this formula, one from our own calculations in space group P-3c1."]}, "run_times": {"this_property": ["The learned potential PET-OMat, first guess at the structure, which DFT may not use (15 atoms): 15 s on 4 vCPUs (AMD EPYC).", "The learned potential PET-OMat, screening and relaxations of candidate slabs, 3 runs (at most 128 atoms): from 2.4 min (1 face) to 7.3 min (13 faces) on 16 vCPUs (Intel Xeon), summing to 13 min.", "r²SCAN relaxation in a fixed cell, 6 runs (6 k-points, cell with vacuum): from 41 s (60 atoms, 10 steps) to 4.6 min (150 atoms, 10 steps) on 16 vCPUs (AMD EPYC), summing to 11 min.", "r²SCAN single point, 10 runs: from 10 s (30 atoms, 48 k-points) to 2.2 min (150 atoms, 6 k-points, cell with vacuum) on 16 vCPUs (AMD EPYC), summing to 8.6 min.", "r²SCAN single point, 3 runs: from 12 s (15 atoms, 72 k-points) to 41 s (60 atoms, 3 k-points, cell with vacuum) on 4 vCPUs (AMD EPYC), summing to 69 s.", "r²SCAN single point with band energies, 3 runs (cell with vacuum): from 80 s (90 atoms, 12 k-points, bands at 18 k-points) to 6.6 min (150 atoms, 6 k-points, bands at 17 k-points) on 16 vCPUs (AMD EPYC), summing to 10 min.", "r²SCAN single point with band energies (15 atoms, 36 k-points, bands at 1 k-point): 7 s on 4 vCPUs (AMD EPYC).", "HSE06 single point with band energies (15 atoms, 36 k-points, bands at 2 k-points): 18 s on 16 vCPUs (AMD EPYC).", "HSE06 single point, 2 runs (60 atoms, cell with vacuum): 15 min (6 k-points) and 16 min (3 k-points) on 16 vCPUs (AMD EPYC).", "HSE06 single point (90 atoms, 4 k-points, cell with vacuum): 31 min on 32 vCPUs (AMD EPYC).", "Together these used 37 vCPU-hours.", "These runs were for 3 cuts of its faces together."]}}